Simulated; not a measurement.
{"formula": "C10H12N2O3S", "space_group": "P-1", "property": "band gap", "method": {"name": "HSE06, without phonons or spin–orbit coupling, but for the values that name the coupling", "program": "dft", "known_error": ""}, "notes": ["Coordinates of k are in the reciprocal axes of the conventional cell."], "structure": {"cell": {"a": 7.26, "b": 8.098, "c": 10.052, "alpha": 111.27, "beta": 97.34, "gamma": 95.85}, "sites": [["C", "2i", 0.0319, 0.236, 0.1898], ["C", "2i", 0.0337, 0.2431, 0.9132], ["C", "2i", 0.1186, 0.7092, 0.0157], ["C", "2i", 0.1159, 0.7117, 0.8763], ["C", "2i", 0.1822, 0.1902, 0.1182], ["C", "2i", 0.1846, 0.1944, 0.9814], ["C", "2i", 0.2137, 0.9148, 0.5393], ["C", "2i", 0.2747, 0.5999, 0.4871], ["C", "2i", 0.3136, 0.7671, 0.4552], ["C", "2i", 0.3486, 0.6639, 0.2038], ["H", "2i", 0.0329, 0.2293, 0.2952], ["H", "2i", 0.0354, 0.2449, 0.8066], ["H", "2i", 0.0624, 0.8678, 0.5189], ["H", "2i", 0.1232, 0.5543, 0.4671], ["H", "2i", 0.2353, 0.6777, 0.8233], ["H", "2i", 0.2682, 0.9551, 0.6548], ["H", "2i", 0.2377, 0.0316, 0.5106], ["H", "2i", 0.3036, 0.1581, 0.9284], ["H", "2i", 0.3306, 0.6314, 0.6011], ["H", "2i", 0.342, 0.4918, 0.422], ["H", "2i", 0.3598, 0.6, -0.0054], ["H", "2i", 0.4644, 0.8125, 0.4731], ["O", "2i", 0.2419, 0.7269, 0.3008], ["O", "2i", 0.3191, 0.1092, 0.2998], ["O", "2i", 0.482, 0.1211, 0.1363], ["N", "2i", 0.2781, 0.6556, 0.0697], ["N", "2i", 0.3378, 0.1367, 0.1889], ["S", "2i", 0.4439, 0.402, 0.7669]], "relaxed_in": "r²SCAN+rVV10", "starting_structure": "a measured one from the Crystallography Open Database"}, "values": {"band_gap_eV": 2.81, "gap_type": "indirect", "valence_top_at": "zone-boundary point k = (0, 0, 0.5)", "conduction_bottom_at": "zone-boundary point k = (0, 0.5, −0.5)", "least_direct_gap_eV": 2.84, "least_direct_gap_at": "zone-boundary point k = (0, 0, 0.5)", "band_gap_with_spin_orbit_eV": 2.81}, "ground_state": {"method": "r²SCAN+rVV10", "program": "dft", "energy_above_hull_meV_per_atom": 301, "band_gap_eV": 2.09, "magnetic_order": "none"}, "notes_on_the_results": {"notes": ["Spin–orbit coupling doesn't change the gap in r²SCAN on this structure, and so is taken not to change HSE06's.", "The remaining notes are on the crystal's structure and ground state.", "Its volume ends 5% smaller than in the measured structure from which it began. The calculation leaves out thermal and zero-point expansion."]}, "run_times": {"this_property": ["HSE06 single point with band energies (56 atoms, 24 k-points, bands at 6 k-points): 63 s on 32 vCPUs (Intel Xeon).", "r²SCAN single point, 2 runs (56 atoms): 8 s (24 k-points) and 35 s (96 k-points) on 16 vCPUs (Intel Xeon).", "r²SCAN single point with band energies, 2 runs (56 atoms, 24 k-points): 11 s (bands at 31 k-points) and 75 s (bands at 85 k-points) on 16 vCPUs.", "r²SCAN+SOC single point with band energies (56 atoms, 24 k-points, with a search for the band edges over many further k-points): 34 s on 16 vCPUs (Intel Xeon).", "Together these used 77 vCPU-minutes.", "Of these, the runs added for a study of the band edges with spin–orbit coupling (methods run: r²SCAN, r²SCAN+SOC) used 43 vCPU-minutes.", "A calculation may also rest on runs that weren't added for it."]}}